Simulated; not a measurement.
{"material": "amorphous SiO₂/largely crystalline HfO₂ with an oxide layer of 75% Ce and 25% Gd", "family": "dipole layers between amorphous silica and largely crystalline hafnia", "design": {"dopant": "Ce", "codopant": "Gd", "share": 25}, "added_cations_1e14_per_cm2": {"Ce": 5.44, "Gd": 1.81}, "method": "Learned potentials made this structure. NEP89 quenched the two films, and PET-MAD relaxed them, and then, with every mass set to 25 u, melted the middle of the stack at 5000 K, held it at 3200 K for 4.5 ps, cooled it to 1400 K in 9 ps and then to 100 K, and relaxed it. r²SCAN in VASP at 420 eV (PAW, Γ point, dipole correction) then relaxed it for up to 12 steps, towards 0.12 eV/Å. Atoms tagged 0 stayed where the potentials put them, and those tagged 2 moved as one body. A threshold shift is the vacuum step of a blank, which is the same stack with a layer of HfO₂, less this stack's. The learned potential is poor for open 4f shells, so it melted Y in place of Gd, and only the DFT relaxation tells the two apart. There Gd is trivalent, with its 4f electrons held in the core, so their levels are left out of the gap. Our DFT code has no PAW file of Eu, Gd or Yb with 4f in the core, so VASP calculated these cells. The undoped ones are our DFT code's.", "check_against_measurements": "This method missed its check: for six elements, differences between mean shifts were 0.32 V off, where 0.25 was allowed and predicting no change gives 0.44. That supports a large change's direction, and not its size. The other quantities are unchecked. No measured shift was compared for Ce. Measured with Gd alone, in other stacks: about −0.35 V from a cap of unknown dose, though +0.11 V without the gate's silicon overlayer (Caraveo-Frescas et al., Applied Physics Letters, 2012).", "limits": "There is no silicon channel, gate metal or fixed charge, and the layer was put at the interface by hand. The potentials have no explicit long-range electrostatics. PET-MAD's energies favour large dipoles more than r²SCAN's do, so it probably exaggerates differences between layers. The slab's free faces can set its gap. The melt's height is fixed by an assumed volume for each oxide, which the added thickness mostly repeats.", "note": "This is one small glass. Its step scatters from glass to glass by 0.6 to 1.2 V, depending on the layer, so only the mean of many is a prediction. A state's shares are of its weight inside VASP's PAW spheres, and another division would give other shares.", "zero_of_the_shifts": "The blank only adds HfO₂ to HfO₂, which should shift nothing, yet its vacuum step lies 0.26 ± 0.05 V from that of the stack with no layer, for an unknown cause. So the zero of these shifts is unsure by about that much, and those from the blank were mostly more negative than the measured ones.", "threshold_shift_of_all_cells_V": {"mean": -0.508, "standard_error": 0.065, "cells": 121, "mean_from_the_stack_with_no_layer": -0.233}, "r2SCAN": {"vacuum_step_hafnia_less_silica_eV": -1.923, "slab_gap_eV": 1.663, "highest_filled_state_shares": {"O": 0.9, "Si": 0.0, "Hf": 0.03, "Gd": 0.02, "Ce": 0.05}, "lowest_empty_state_shares": {"O": 0.01, "Si": 0.0, "Hf": 0.0, "Gd": 0.0, "Ce": 0.99}, "threshold_shift_V": 0.33, "largest_force_left_eV_per_angstrom": 0.21, "dopants": {"Ce": {"effective_coordination_number": 4.67, "oxygen_bond_angstrom": 2.214, "share_of_its_oxygens_on_Si": 0.52, "share_of_its_oxygens_on_Hf": 0.35}, "Gd": {"effective_coordination_number": 4.94, "oxygen_bond_angstrom": 2.241, "share_of_its_oxygens_on_Si": 0.5, "share_of_its_oxygens_on_Hf": 0.4}}, "Si_O_Si_bridges": 40, "oxygens_on_one_Si": 16, "O_O_bonds": 0}, "structure_from_the_learned_potentials": {"cell_angstrom": [10.5, 10.5, 29.0], "elements": "O O O Si O Si O Si O O O Si Si O Si O Si O O Si O O O Si Si O O O Si Si O Si O Si O Si O Si O Si O O Si O Si O O O O Si O O O O O O O O O O Si O Si O Si O O O O O Si O O O O O Hf O Hf Hf Hf Hf O O O O Hf O O Hf O O Hf O O Hf O O Hf O O O Hf O O O O Hf O Hf Hf O O O Hf O Hf O Hf O Hf O O Hf O O O O O O O O O O Hf Hf O Hf O Hf O O Hf O O O O Gd Ce Gd Ce O O O O Ce O Ce Ce O Ce O O O O O O", "tags": "00010110010111000001011011011100011010101001101101001010110000110101000111112111221121212222221222112111212122122211121211122221211211212212211211111111111111111111111", "positions_angstrom": [[5.747, 2.725, 7.517], [1.735, 3.892, 5.548], [0.318, 4.396, 7.695], [6.28, 2.972, 9.094], [6.294, 5.914, 7.377], [10.196, 5.286, 11.792], [2.852, 2.153, 11.439], [0.259, 4.372, 6.068], [9.318, 0.576, 5.287], [3.065, 5.0, 14.441], [5.131, 6.697, 5.281], [9.672, 8.394, 11.102], [1.063, 4.837, 9.077], [9.825, 9.537, 12.22], [8.843, 1.992, 5.947], [10.344, 5.91, 5.664], [7.461, 5.685, 8.479], [9.013, 8.357, 5.927], [1.593, 8.544, 7.651], [6.79, 7.983, 10.489], [6.5, 4.325, 5.326], [5.681, 8.847, 9.657], [7.842, 5.343, 18.876], [5.953, 2.95, 5.928], [1.632, 7.934, 9.144], [2.895, 7.089, 12.806], [3.918, 0.04, 8.514], [2.286, 3.893, 9.553], [6.388, 3.914, 15.156], [4.267, 8.954, 8.877], [9.634, 3.344, 5.457], [9.035, 6.769, 6.129], [1.346, 0.962, 8.319], [3.417, 3.497, 10.659], [2.187, 10.442, 12.979], [6.416, 5.857, 5.748], [0.38, 8.398, 10.031], [2.049, 9.017, 6.168], [7.024, 1.916, 10.081], [10.226, 0.905, 8.35], [7.076, 6.487, 9.824], [4.352, 7.884, 7.62], [3.193, 3.701, 6.277], [1.642, 6.337, 8.963], [2.683, 5.504, 12.923], [0.735, 9.336, 5.311], [3.03, 8.437, 9.805], [1.042, 5.142, 12.754], [9.304, 1.963, 7.516], [1.983, 1.552, 12.707], [8.743, 6.346, 7.701], [9.842, 10.011, 7.623], [10.022, 1.512, 15.505], [4.4, 3.028, 5.364], [8.247, 8.741, 10.366], [3.531, 5.275, 6.758], [3.484, 4.677, 11.784], [10.466, 4.827, 10.266], [7.236, 1.981, 5.612], [2.794, 10.474, 6.276], [9.833, 9.723, 6.023], [7.792, 6.409, 5.173], [3.022, 5.842, 15.876], [7.633, 0.315, 17.91], [3.943, 6.858, 6.384], [9.837, 1.024, 9.91], [7.516, 4.09, 8.796], [4.872, 3.38, 9.911], [2.828, 7.73, 5.57], [3.059, 2.506, 7.399], [2.815, 0.906, 7.628], [2.413, 2.249, 14.115], [3.672, 5.239, 17.232], [9.16, 0.337, 19.908], [8.158, 0.716, 13.501], [3.589, 7.328, 15.573], [0.461, 5.813, 23.396], [2.442, 5.825, 19.554], [2.062, 4.151, 18.344], [9.22, 9.486, 18.254], [2.212, 8.477, 22.292], [7.46, 5.814, 23.396], [2.009, 3.172, 16.483], [6.434, 7.681, 12.007], [7.462, 7.066, 21.813], [5.687, 8.276, 20.212], [9.21, 8.477, 22.294], [5.735, 0.45, 19.664], [7.459, 4.342, 22.008], [5.708, 3.226, 22.298], [0.46, 9.592, 22.009], [9.209, 4.666, 23.824], [7.462, 0.561, 23.402], [7.458, 1.815, 21.821], [9.224, 7.97, 19.999], [0.461, 0.56, 23.403], [5.715, 9.914, 23.824], [2.211, 4.663, 23.826], [0.427, 1.466, 19.709], [0.412, 0.124, 18.115], [7.463, 9.594, 22.005], [2.259, 0.479, 19.757], [9.178, 4.005, 18.208], [0.839, 8.305, 14.535], [5.706, 1.858, 23.775], [7.834, 3.123, 15.041], [2.209, 7.106, 23.764], [0.651, 6.983, 19.679], [5.71, 7.108, 23.766], [3.959, 5.813, 23.394], [5.742, 4.252, 18.273], [3.957, 4.34, 22.006], [9.208, 9.912, 23.827], [9.212, 1.856, 23.775], [5.715, 9.7, 18.011], [0.162, 5.284, 18.813], [3.946, 7.163, 19.675], [2.208, 1.853, 23.777], [7.284, 7.042, 19.678], [5.708, 4.668, 23.82], [2.251, 9.705, 18.04], [9.652, 4.548, 16.337], [2.194, 8.319, 20.132], [2.208, 3.223, 22.301], [0.46, 7.065, 21.811], [3.961, 7.066, 21.811], [2.213, 9.911, 23.822], [5.462, 5.856, 19.427], [9.213, 7.106, 23.768], [9.13, 2.934, 20.149], [5.776, 2.993, 20.152], [0.46, 1.813, 21.819], [2.221, 3.023, 20.11], [5.484, 2.552, 15.46], [9.208, 3.225, 22.3], [3.992, 1.642, 19.684], [3.958, 1.814, 21.819], [5.713, 8.477, 22.292], [3.92, 0.484, 17.929], [3.963, 0.56, 23.402], [3.965, 9.593, 22.008], [7.33, 8.288, 18.12], [7.477, 1.589, 19.676], [0.46, 4.34, 22.009], [4.037, 3.044, 18.223], [0.339, 1.766, 12.717], [9.269, 9.323, 16.162], [3.557, 1.705, 16.016], [8.657, 1.406, 11.559], [7.472, 6.018, 12.941], [10.053, 7.033, 15.922], [0.513, 8.092, 17.991], [6.331, 4.83, 16.492], [6.076, 4.753, 13.85], [4.003, 8.436, 18.131], [2.993, 8.748, 14.171], [5.766, 10.326, 16.105], [10.321, 10.247, 14.281], [0.467, 3.38, 15.031], [9.004, 4.417, 12.407], [7.453, 1.162, 15.687], [1.416, 5.835, 16.192], [8.673, 6.767, 14.58], [9.621, 6.858, 11.754], [7.39, 2.855, 18.042], [2.401, 10.134, 16.029], [0.37, 2.816, 18.266]]}, "structure_after_r2SCAN": {"cell_angstrom": [10.5, 10.5, 29.0], "elements": "O O O Si O Si O Si O O O Si Si O Si O Si O O Si O O O Si Si O O O Si Si O Si O Si O Si O Si O Si O O Si O Si O O O O Si O O O O O O O O O O Si O Si O Si O O O O O Si O O O O O Hf O Hf Hf Hf Hf O O O O Hf O O Hf O O Hf O O Hf O O Hf O O O Hf O O O O Hf O Hf Hf O O O Hf O Hf O Hf O Hf O O Hf O O O O O O O O O O Hf Hf O Hf O Hf O O Hf O O O O Gd Ce Gd Ce O O O O Ce O Ce Ce O Ce O O O O O O", "tags": "00010110010111000001011011011100011010101001101101001010110000110101000111112111221121212222221222112111212122122211121211122221211211212212211211111111111111111111111", "positions_angstrom": [[5.747, 2.725, 7.517], [1.735, 3.892, 5.548], [0.318, 4.396, 7.695], [6.248, 3.008, 9.058], [6.294, 5.914, 7.377], [10.253, 5.458, 11.741], [2.75, 2.283, 11.219], [0.259, 4.372, 6.068], [9.318, 0.576, 5.287], [3.14, 5.289, 14.352], [5.131, 6.697, 5.281], [9.695, 8.55, 10.979], [1.018, 4.902, 9.062], [9.641, 9.688, 12.109], [8.843, 1.992, 5.947], [10.344, 5.91, 5.664], [7.461, 5.685, 8.479], [9.013, 8.357, 5.927], [1.593, 8.544, 7.651], [6.874, 8.098, 10.323], [6.5, 4.325, 5.326], [5.777, 8.929, 9.478], [7.417, 5.806, 18.142], [5.953, 2.95, 5.928], [1.668, 8.018, 9.165], [2.889, 7.29, 12.616], [3.918, 0.04, 8.514], [2.334, 4.06, 9.418], [6.053, 4.008, 14.606], [4.302, 8.974, 8.835], [9.634, 3.344, 5.457], [9.035, 6.769, 6.129], [1.346, 0.962, 8.319], [3.409, 3.638, 10.552], [1.973, 10.647, 12.695], [6.416, 5.857, 5.748], [0.517, 8.64, 10.077], [2.049, 9.017, 6.168], [6.928, 1.872, 9.979], [10.226, 0.905, 8.35], [7.092, 6.51, 9.831], [4.352, 7.884, 7.62], [3.193, 3.701, 6.277], [1.487, 6.434, 9.045], [2.74, 5.704, 12.815], [0.735, 9.336, 5.311], [3.108, 8.425, 9.797], [1.098, 5.353, 12.684], [9.304, 1.963, 7.516], [1.75, 1.737, 12.395], [8.743, 6.346, 7.701], [9.842, 10.011, 7.623], [9.744, 1.778, 15.145], [4.4, 3.028, 5.364], [8.348, 8.778, 10.072], [3.531, 5.275, 6.758], [3.46, 4.799, 11.69], [10.448, 4.782, 10.286], [7.236, 1.981, 5.612], [2.794, 10.474, 6.276], [9.833, 9.723, 6.023], [7.792, 6.409, 5.173], [3.004, 6.227, 15.71], [7.219, 0.664, 17.489], [3.943, 6.858, 6.384], [9.823, 0.974, 9.884], [7.516, 4.09, 8.796], [4.885, 3.492, 9.873], [2.828, 7.73, 5.57], [3.059, 2.506, 7.399], [2.815, 0.906, 7.628], [2.072, 2.539, 13.769], [3.59, 5.802, 17.187], [8.768, 0.791, 19.441], [7.897, 0.732, 13.308], [3.612, 7.658, 15.29], [0.063, 6.275, 22.841], [1.942, 6.205, 19.16], [1.535, 4.615, 17.799], [8.82, 9.877, 17.855], [1.814, 8.94, 21.737], [7.062, 6.276, 22.841], [1.671, 3.62, 16.032], [6.536, 8.007, 11.868], [7.063, 7.528, 21.258], [5.279, 8.697, 19.624], [8.812, 8.939, 21.74], [5.334, 0.89, 19.215], [7.06, 4.804, 21.454], [5.309, 3.688, 21.744], [0.061, 10.054, 21.454], [8.811, 5.128, 23.269], [7.064, 1.023, 22.847], [7.06, 2.277, 21.266], [8.828, 8.401, 19.503], [0.062, 1.022, 22.848], [5.317, 10.376, 23.269], [1.812, 5.126, 23.271], [0.036, 1.899, 19.202], [0.024, 0.503, 17.693], [7.065, 10.057, 21.45], [1.846, 0.918, 19.327], [8.732, 4.376, 17.677], [0.694, 8.424, 14.31], [5.307, 2.32, 23.22], [7.543, 3.296, 14.712], [1.81, 7.568, 23.209], [0.259, 7.378, 19.207], [5.312, 7.571, 23.211], [3.561, 6.276, 22.84], [5.375, 4.658, 17.82], [3.559, 4.802, 21.451], [8.81, 10.374, 23.272], [8.814, 2.318, 23.22], [5.284, 10.003, 17.676], [-0.325, 5.754, 18.235], [3.564, 7.389, 19.106], [1.81, 2.316, 23.222], [6.889, 7.422, 19.165], [5.31, 5.13, 23.266], [1.848, 10.055, 17.732], [9.422, 4.929, 15.841], [1.811, 8.731, 19.583], [1.81, 3.685, 21.746], [0.062, 7.527, 21.256], [3.562, 7.528, 21.256], [1.815, 10.374, 23.267], [5.183, 6.205, 19.153], [8.814, 7.569, 23.213], [8.722, 3.412, 19.612], [5.367, 3.431, 19.628], [0.062, 2.276, 21.264], [1.84, 3.464, 19.543], [5.158, 2.629, 14.742], [8.81, 3.688, 21.745], [3.595, 2.078, 19.161], [3.559, 2.277, 21.264], [5.315, 8.94, 21.737], [3.503, 0.779, 17.545], [3.564, 1.023, 22.847], [3.567, 10.056, 21.453], [6.955, 8.673, 17.645], [7.07, 1.991, 19.179], [0.062, 4.802, 21.454], [3.772, 3.341, 17.605], [0.106, 1.97, 12.38], [8.937, 9.676, 15.799], [3.233, 2.06, 15.646], [8.509, 1.343, 11.413], [7.41, 6.23, 12.76], [9.873, 7.211, 15.689], [0.129, 8.499, 17.553], [5.76, 4.943, 15.898], [5.917, 4.82, 13.247], [3.574, 8.763, 17.673], [2.856, 9.019, 13.925], [5.302, 10.532, 15.729], [10.238, 10.402, 14.202], [0.028, 3.576, 14.495], [9.147, 4.669, 12.589], [7.055, 1.257, 15.242], [1.417, 6.227, 16.124], [8.378, 7.17, 14.434], [9.668, 6.998, 11.592], [7.003, 3.238, 17.569], [1.956, 10.437, 15.62], [-0.052, 3.243, 17.759]]}, "run_times": ["melt and quench of 2 cells with the learned potential PET-MAD, 64 runs (167 atoms): 2,707 to 6,148 s each on 4 vCPUs (AMD EPYC, Intel Xeon).", "r²SCAN relaxation in VASP, 127 runs (167 atoms): 1,610 to 22,745 s each on 16 vCPUs (AMD EPYC, Intel Xeon).", "HSE06 single point in VASP, 4 runs (167 atoms): 1,684 to 2,945 s each on 16 vCPUs (AMD EPYC, Intel Xeon).", "r²SCAN relaxation in VASP, with no result as it passed its time limit: 24,004 s on 16 vCPUs (Intel Xeon)."]}